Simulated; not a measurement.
{"fragment": "Al(CH3CH(CH2)CH3)2(Me-amd)", "formula": "AlC12H27N2", "abbreviations": {"CH3CH(CH2)CH3": "isobutyl, C4H9", "Me-amd": "N,N'-dimethylacetamidinate, C4H9N2"}, "face": "Al₃Sc(111)", "about": "Part of a network of reactions for the thermal atomic layer deposition of Al3Sc on itself. The slab was cut from the crystal at rev-vdW-DF2's lattice (a = 4.094 Å), and is 7.3 Å thick, with its lowest 50% of atoms held and Al and Sc outermost. In rev-vdW-DF2 it had the lowest surface energy of 9 endings of 5 low-index faces that aren't polar, each in its smallest cell, at chemical potentials midway between those of the film's equilibria with its two neighbouring solids. In rev-vdW-DF2's tests of this slab with Cl, CO and an adatom, a finer k-mesh than the energies' moved an energy of adsorption by up to 0.03 eV (2.3%), a wider cell (where the site was the same) by 0.04 eV (2.8%), and more held layers by 0.11 eV (7.6%), where the percentages are of those energies' mean size.", "method": "Plane-wave PAW DFT. rev-vdW-DF2 made the structures and vibrations, from starts that learned potentials proposed, and r²SCAN+rVV10, optB88-vdW and RPBE are single points on those structures. optB88-vdW is close kin to rev-vdW-DF2, so their agreement shows little, and RPBE has no dispersion, so it binds large fragments too weakly. A star marks what is adsorbed. Each fragment is alone in its cell on a clean face, where a film that grows is crowded and rough. Energies are electronic, with no zero-point energy unless they say so. The slab is Al84Sc28, with its lowest 56 atoms held, in a cell of 2.03 nm² by 27.5 Å, with a dipole correction. Its k-mesh is 2×2 shifted for structures and 2×2 shifted for energies, which are extrapolated from a Gaussian smearing of 0.2 eV. Each energy had a search for lower electronic states. rev-vdW-DF2's also tested for a magnet, and the other methods have spin only where it found one. Free molecules and solids were relaxed in rev-vdW-DF2 too, in cells and meshes of their own, and each method has one cutoff for them and the slab. Atoms count as bonded within 1.22 times the sum of their covalent radii plus 0.1 Å, and hollows of different stacking aren't told apart. Wavenumbers are with the slab held still, so by the reduced mass the stretch of a bond to one of its atoms is too low, by up to about half where that atom is much the lighter.", "search": "The learned potential PET-MAD relaxed 112 starts, which were made by docking it at random sites. It then tried 96 changes to the lowest. Another learned potential relaxed 144 more starts. DFT relaxed 5 of the proposed structures. Its state came from none of those searches' starts, but from a second search or a saddle's descent.", "known_errors": ["Against 9 binding energies of H, O and small molecules on Ru, Rh and Ir, derived from measurements, the mean absolute error was 0.33 eV (29% of the mean size) in rev-vdW-DF2, 0.49 (43%) in r²SCAN+rVV10, 0.33 (29%) in optB88-vdW and 0.29 (25%) in RPBE. In rev-vdW-DF2, all of them were too strong. RPBE's error is mostly that of NH₃ and two alkanes, which it binds too weakly or not at all. In rev-vdW-DF2, 7 differences between them of over 0.2 eV (0.61 on average) were 25% off, and 100% had the right sign. So rev-vdW-DF2 missed our pass mark (0.2 eV and 25%, with differences under 50% off and 85% right in sign). Trends between faces are barely tested. No measured case had a halogen, a precursor or a large ligand, or was on Mo or a compound.", "In all 26 whole reactions that were checked against tabulated enthalpies (of metal halides, carbonyls and RuO₄), all four methods put the way from the gaseous precursor to the film too far uphill, by a mean 1.6 to 1.9 eV a molecule (47% to 57% of the mean size). Their spread doesn't show this error, and how it's shared among the steps is unknown.", "A random 75 early fragments were searched again, about three times as hard and from another seed. In rev-vdW-DF2 that found a state over 0.1 eV lower (3% of a mean formation energy) in 6 of them, by at most 0.8 eV. The larger ones among them had had about 50 to 65 starts on PET-MAD, where later ones have 112."], "first_starts_that_became_something_else_on_PET-MAD": {"Al(CH3CH(CH2)CH3)(Me-amd)* + CH3CH(CH2)CH3*": 1}, "adsorption_energy_eV": {"reaction": "Al(CH3CH(CH2)CH3)2(Me-amd)(g) → Al(CH3CH(CH2)CH3)2(Me-amd)*", "rev-vdW-DF2": -1.71, "r²SCAN+rVV10": -1.73, "optB88-vdW": -1.82, "RPBE": 0.63, "range": "2.45 eV, 166% of their mean size (0.11 eV without RPBE)", "signs": "differ, but only by RPBE's"}, "formation_energy_eV": {"reaction": "Al(solid) + 12 CH4(g) + 2 NH3(g) → Al(CH3CH(CH2)CH3)2(Me-amd)* + 13.5 H2(g)", "rev-vdW-DF2": 6.73, "r²SCAN+rVV10": 7.92, "optB88-vdW": 6.28, "RPBE": 11.46, "range": "5.18 eV, 64% of their mean size (1.64 eV without RPBE)", "signs": "agree"}, "desorption": {"about": "Whole, by detailed balance with an ideal gas, assuming that every collision sticks with no barrier, on 15 sites a nm². It may react sooner. The adsorbate's atoms vibrate harmonically on a rigid slab, with imaginary modes and those under 50 cm⁻¹ raised to that, which understates the entropy of what is loosely bound.", "°C": [200, 300, 400], "rev-vdW-DF2_zero_point_change_on_adsorbing_eV": 0.01, "free_energy_of_adsorption_at_10_Pa_eV": {"rev-vdW-DF2": [-0.03, 0.31, 0.66], "r²SCAN+rVV10": [-0.05, 0.3, 0.64], "optB88-vdW": [-0.14, 0.21, 0.56]}, "log10_rate_constant_per_s": {"rev-vdW-DF2": [3.4, 6.5, 8.6], "r²SCAN+rVV10": [3.2, 6.3, 8.5], "optB88-vdW": [2.2, 5.5, 7.8], "range": [1.2, 1.0, 0.8]}, "unbound_at_this_structure_or_too_weakly_bound_for_a_rate_in": ["RPBE"]}, "in_rev-vdW-DF2": {"bonded": "Al to 2 Al and 1 Sc; N to 1 Sc; N to 1 Al", "bonds_to_the_slab_Å": {"Al1–Al(s)": [2.78, 3.08], "Al1–Sc(s)": [3.14], "N32–Sc(s)": [2.38], "N38–Al(s)": [2.01]}, "own_bonds_Å": {"Al1–C2": 2.03, "C2–C5": 1.53, "C5–C7": 1.53, "C5–C11": 1.53, "Al1–C15": 2.03, "C15–C18": 1.54, "C18–C20": 1.53, "C18–C24": 1.53, "Al1–N32": 2.1, "C28–N32": 1.48, "N32–C33": 1.38, "C33–C34": 1.5, "C33–N38": 1.32, "N38–C39": 1.47}, "bader_charge_e": -0.74, "bader_charges_e": {"Al1": 1.79, "C2": -0.62, "C5": 0.08, "C7": -0.03, "C11": 0.02, "C15": -0.64, "C18": 0.08, "C20": 0.02, "C24": 0.02, "C28": 0.29, "N32": -1.33, "C33": 0.98, "C34": 0.01, "N38": -1.34, "C39": 0.31}, "work_function_eV": {"clean": 4.43, "with_it": 3.77}, "d_band_centre_of_the_bonded_atoms_when_clean_eV": 1.96, "largest_move_of_a_slab_atom_Å": 0.23, "wavenumbers_cm-1": "34 48 53 66 73 77 78 99 109 128 131 133 135 155 164 175 196 205 222 242 248 253 261 273 282 308 315 322 333 340 381 386 400 412 417 428 510 539 568 588 602 627 659 800 801 806 873 883 926 932 935 941 946 986 994 997 1014 1042 1048 1079 1085 1092 1103 1130 1137 1140 1146 1149 1184 1186 1248 1267 1284 1289 1306 1314 1342 1351 1353 1360 1367 1379 1389 1401 1410 1418 1418 1425 1428 1432 1435 1439 1443 1443 1444 1446 1457 1475 1517 2679 2783 2836 2846 2884 2892 2903 2906 2913 2918 2920 2923 2931 2945 2954 2966 2971 2979 2982 2983 2989 2989 2992 2993 3004 3012 3084", "poses_and_their_eV_above_it_on_the_structures_mesh": [["Al to 2 Al and 1 Sc; N to 1 Sc; N to 1 Al", 0.0], ["Al to 2 Al and 1 Sc; N to 1 Al; N to 1 Sc", 0.12], ["Al to 2 Al and 1 Sc; N to 1 Sc; N to 1 Al", 0.17], ["Al to 2 Al and 1 Sc; N to 1 Al; N to 1 Sc", 0.19], ["Al to 2 Al and 1 Sc; N to 1 Al; N to 1 Sc", 0.27]], "structure_Å": "Al1 0.00 0.00 2.39; C2 -0.72 1.37 3.71; H3 -1.46 0.81 4.31; H4 0.13 1.54 4.40; C5 -1.31 2.72 3.33; H6 -2.04 2.57 2.50; C7 -0.23 3.67 2.80; H8 0.40 3.15 2.05; H9 0.47 3.97 3.60; H10 -0.66 4.60 2.39; C11 -2.06 3.40 4.48; H12 -2.50 4.36 4.17; H13 -1.38 3.59 5.33; H14 -2.88 2.76 4.86; C15 1.65 -0.82 3.23; H16 1.37 -0.92 4.31; H17 1.81 -1.85 2.87; C18 3.01 -0.10 3.19; H19 3.30 -0.02 2.11; C20 2.96 1.33 3.74; H21 2.61 1.33 4.79; H22 2.27 1.96 3.16; H23 3.95 1.80 3.71; C24 4.11 -0.91 3.88; H25 3.88 -1.03 4.96; H26 4.19 -1.92 3.44; H27 5.09 -0.42 3.79; C28 -0.92 -2.74 3.02; H29 -0.71 -2.57 4.09; H30 0.02 -3.03 2.53; H31 -1.62 -3.58 2.91; N32 -1.44 -1.52 2.35; C33 -2.63 -1.05 2.85; C34 -3.16 -1.62 4.13; H35 -2.47 -1.44 4.97; H36 -4.15 -1.22 4.39; H37 -3.25 -2.71 4.03; N38 -3.28 -0.09 2.20; C39 -4.33 0.65 2.92; H40 -5.30 0.12 2.92; H41 -4.03 0.88 3.95; H42 -4.47 1.62 2.40; Sc(s) -1.09 -1.72 0.00; Al(s) -0.53 1.13 -0.10; Al(s) 1.64 -0.79 -0.09; Al(s) -3.28 0.24 0.22"}, "run_times": ["a search for a fragment's poses with the learned potential PET-MAD (154 atoms): 1,501 s on 16 vCPUs (AMD EPYC).", "relaxations with a learned potential, and not DFT (154 atoms): 38 s on one shared H100.", "rev-vdW-DF2 relaxation of a slab, 6 runs (112 to 154 atoms): 53 to 1,426 s each on 16 vCPUs (AMD EPYC, AMD EPYC 9755, Intel Xeon).", "rev-vdW-DF2 single point on a slab, with a search for lower electronic states, 3 runs (112 to 154 atoms): 47 to 494 s each on 16 vCPUs (AMD EPYC, AMD EPYC 9755).", "r²SCAN+rVV10 single point on a slab, with a search for lower electronic states, 2 runs (112 to 154 atoms): 153 to 192 s each on 16 vCPUs (AMD EPYC, Intel Xeon 6975P-C).", "optB88-vdW single point on a slab, with a search for lower electronic states, 2 runs (112 to 154 atoms): 37 to 65 s each on 16 vCPUs (AMD EPYC, Intel Xeon 6975P-C).", "RPBE single point on a slab, with a search for lower electronic states, 2 runs (112 to 154 atoms): 37 to 77 s each on 16 vCPUs (AMD EPYC, AMD EPYC 9755).", "rev-vdW-DF2 force constants of an adsorbate by finite differences in the DFT code, 7 runs (154 atoms): 1,232 to 2,644 s each on 16 vCPUs (AMD EPYC 9755, Intel Xeon 6975P-C)."]}